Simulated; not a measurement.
{"formula": "Sb2S3", "space_group": "Pnma", "property": "an insulator's quasiparticle gap, as photoemission measures it", "method": {"name": "G₀W₀, starting from the crystal as relaxed in r²SCAN+rVV10", "program": "dft", "settings": {"start": "r²SCAN"}, "as_run": ["G₀W₀ from r²SCAN, by the DFT code, on the structure that r²SCAN+rVV10 relaxed in the DFT code, with the screening's full dependence on frequency and without spin–orbit coupling or phonons."], "by_quantity": ["band gap, least direct gap: G₀W₀ from r²SCAN"], "in_general": "One step of many-body perturbation theory corrects a starting functional's band edges for screened exchange and correlation. Excitons, phonons and spin–orbit coupling, which usually lower absorption edges, are left out. Started from r²SCAN it averaged 0.1 eV above 24 simple solids' measured gaps, and started from HSE06 0.3, scattering by 0.2. From r²SCAN, shallow filled d levels left gaps too narrow, by 1.4 eV in CuCl and 0.5 in ZnO, probably partly because our basis is incomplete. The DFT code calculates the quasiparticle levels. Our own scripts extrapolate them in plane waves and k-points, interpolate the corrections onto the crystal's denser bands, and for heavy atoms may estimate spin–orbit coupling from its effect in r²SCAN."}, "notes": ["G₀W₀ from r²SCAN, by the DFT code, on the structure that r²SCAN+rVV10 relaxed in the DFT code, with the screening's full dependence on frequency and without spin–orbit coupling or phonons."], "caution": "Some of these results are doubtful; see the notes after them.", "structure": {"cell": {"a": 11.479, "b": 3.842, "c": 11.214}, "sites": [["Sb", "4c", 0.0289, 0.25, 0.1732], ["Sb", "4c", 0.3526, 0.25, 0.965], ["S", "4c", 0.0496, 0.25, 0.6223], ["S", "4c", 0.2046, 0.25, 0.3091], ["S", "4c", 0.376, 0.25, 0.5608]], "relaxed_in": "r²SCAN+rVV10", "starting_structure": "a measured one from the Crystallography Open Database"}, "values": {"band_gap_by_G₀W₀_from_r²SCAN_in_eV": 1.92, "least_direct_gap_by_G₀W₀_from_r²SCAN_in_eV": 2.05, "excess_of_the_least_direct_gap_over_the_band_gap_by_G₀W₀_from_r²SCAN_in_eV": 0.13}, "notes_on_the_results": {"notes": ["Band gap by G₀W₀: 1.92 eV, indirect, from Γ to the zone-boundary point k = (0, 0, 0.5). At their nearest, the two edges' k-points lie 0.28 Å⁻¹ apart. The least direct gap is 2.05 eV, at Γ. Here k is in the reciprocal axes of the conventional cell.", "In r²SCAN without rVV10, G₀W₀'s two edge states lie 1.50 eV apart. With bare exact exchange in place of r²SCAN's exchange and correlation they would lie 6.1 eV apart, so screening takes back 4.2 eV. The quasiparticles' weights Z are 0.76 at the top and 0.78 at the bottom.", "Convergence: 12 k-points, with the screening and the empty bands cut off at 100 eV, give an unconverged 1.76 eV. Extrapolating the mesh, from 4 and 12 points, changes that by +0.01 eV. Extrapolating the basis, by runs with harder PAW files and cutoffs of up to 260 eV on a coarser mesh, and by a remainder that is fitted to higher cutoffs in small cells, changes it by +0.15 eV. An edge lies between the mesh's points, where the correction is interpolated. The numerical error is about ±0.07 eV, mostly from the basis.", "Spin–orbit coupling narrows r²SCAN's gap by 0.06 eV, and with its effect on each edge G₀W₀ would give about 1.85 eV."], "on_the_method": {"caveats": ["An edge lies between the mesh's points, where the correction is interpolated. The numerical error is about ±0.07 eV, mostly from the basis."], "uncertainty_of_the_calculation": {"band gap": "0.07 eV"}}}, "run_times": {"this_calculation": ["G₀W₀@r²SCAN quasiparticle energies with their ground state, 3 runs (20 atoms): from 2.9 min (2 k-points, 1,219 bands, 100 eV screening cutoff) to 19 min (2 k-points, 1,328 bands, 105 eV screening cutoff) on 4 vCPUs (Intel Xeon), summing to 28 min.", "G₀W₀@r²SCAN quasiparticle energies with their ground state, 2 runs (20 atoms): 6.3 min (2 k-points, 2,500 bands, 165 eV screening cutoff) and 11 min (12 k-points, 1,219 bands, 100 eV screening cutoff) on 16 vCPUs (Intel Xeon).", "G₀W₀@r²SCAN quasiparticle energies with their ground state (20 atoms, 2 k-points, 4,828 bands, 260 eV screening cutoff): 16 min on 60 vCPUs (AMD EPYC).", "r²SCAN+rVV10 single point with band energies, 2 runs (20 atoms, 20 k-points): 15 s (bands at 2 k-points) and 17 s (bands at 4 k-points) on 4 vCPUs (Intel Xeon).", "r²SCAN single point, 2 runs (20 atoms): 14 s (20 k-points) and 20 s (90 k-points) on 4 vCPUs.", "r²SCAN single point with band energies (20 atoms, 20 k-points, bands at 59 k-points): 15 s on 16 vCPUs (Intel Xeon).", "r²SCAN single point with band energies, 5 runs (20 atoms, 20 k-points): from 10 s (bands at 2 k-points) to 27 s (bands at 16 k-points) on 4 vCPUs (Intel Xeon), summing to 99 s.", "r²SCAN+SOC single point with band energies (20 atoms, 20 k-points, with a search for the band edges over many further k-points): 31 min on 16 vCPUs (Intel Xeon).", "Together these used 31 vCPU-hours."]}}